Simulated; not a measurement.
{"formula": "C19H15N3O2", "space_group": "P-1", "property": "orbital make-up of the electronic states", "method": {"name": "r²SCAN+rVV10, with Löwdin's projections of the states", "program": "our DFT code", "known_error": "In our tests on 61 crystals, our DFT code and VASP agreed within 0.05 eV on a centre and 1 point on a share nine times in ten, but another choice of orbitals often changes a share by 10 to 60% of itself, and typically moves a centre by 0.1 eV, or by 0.3 for an early metal's d and 0.7 for a metal's p."}, "notes": ["Our DFT code projects the states on free atoms' orbitals, made orthogonal by Löwdin's method, and our own script averages over energy, so counts and shares are approximate.", "A shell's centre is the mean energy of the middle 80% of its filled states, over all its element's atoms, and its marks are the means around their 10% and 90% points. Its count includes its share of the bonds, so a formally empty shell has one too.", "Energies are from the valence-band top, and states are counted down to −12 eV. A shell may have gaps between its marks, so its centre is a mean and needn't be a level. Weight in a distant band can pull a mark far out, and the centre too.", "The shares of the highest filled and the lowest empty state are means over any states that are degenerate with them. Those within 0.3 eV can differ, since a flatter band nearby can outweigh that state.", "The rest of the states lies in shells that aren't named, such as most elements' outer s, or in no orbital, as between the atoms.", "The remaining notes are on the crystal's structure and ground state.", "In a crystal of molecules, the gap in r²SCAN+rVV10 was typically 35 to 45% narrower than by G₀W₀ in our tests."], "caution": "Some of these results are doubtful; see the notes after them.", "values": {"filled_shells": {"C 2p": {"electrons_per_atom": 2.7, "centre_eV": -5.46, "lower_mark_eV": -9.8, "upper_mark_eV": -1.8}, "H 1s": {"electrons_per_atom": 0.7, "centre_eV": -6.1, "lower_mark_eV": -10.1, "upper_mark_eV": -3.4}, "O 2p": {"electrons_per_atom": 4.0, "centre_eV": -5.4, "lower_mark_eV": -8.8, "upper_mark_eV": -2.2}, "N 2p": {"electrons_per_atom": 3.6, "centre_eV": -4.34, "lower_mark_eV": -10.0, "upper_mark_eV": -1.9}}, "shares_within_0.3_eV_of_the_valence_band_top_percent": {"C 2p": 97, "N 2p": 2, "the rest": 1}, "shares_within_0.3_eV_of_the_conduction_band_bottom_percent": {"C 2p": 90, "N 2p": 6, "O 2p": 1, "the rest": 3}, "shares_of_the_highest_filled_state_percent": {"C 2p": 97, "N 2p": 2, "the rest": 1}, "shares_of_the_lowest_empty_state_percent": {"C 2p": 92, "N 2p": 4, "the rest": 3}}, "structure": {"cell": {"a": 8.166, "b": 9.452, "c": 11.195, "alpha": 65.54, "beta": 70.61, "gamma": 88.51}, "sites": [["C", "2i", 0.0313, 0.2239, 0.0139], ["C", "2i", 0.1218, 0.4039, 0.2285], ["C", "2i", 0.1794, 0.8713, 0.369], ["C", "2i", 0.1847, 0.74, 0.3459], ["C", "2i", 0.2258, 1.0088, 0.5013], ["C", "2i", 0.2302, 0.875, 0.4777], ["C", "2i", 0.2439, 0.6058, 0.4299], ["C", "2i", 0.2711, 0.1509, 0.6302], ["C", "2i", 0.278, 0.0144, 0.6059], ["C", "2i", 0.2884, 0.7381, 0.5642], ["C", "2i", 0.2949, 0.6049, 0.5349], ["C", "2i", 0.3224, 0.1553, 0.7331], ["C", "2i", 0.3185, 0.3524, 0.9318], ["C", "2i", 0.3398, 0.8798, 0.6918], ["C", "2i", 0.3409, 0.7431, 0.6702], ["C", "2i", 0.3824, 0.023, 0.8182], ["C", "2i", 0.3906, 0.8892, 0.7984], ["C", "2i", 0.3919, 0.6004, 0.7647], ["C", "2i", 0.4117, 0.5283, 0.1453], ["H", "2i", 0.0335, 0.6882, 0.9548], ["H", "2i", 0.0084, 0.4357, 0.1974], ["H", "2i", 0.0345, 0.8931, 0.911], ["H", "2i", 0.0332, 0.2476, 0.9095], ["H", "2i", 0.0902, 0.3839, 0.3374], ["H", "2i", 0.1382, 0.9763, 0.3037], ["H", "2i", 0.1668, 0.2996, 0.216], ["H", "2i", 0.1471, 0.7385, 0.2621], ["H", "2i", 0.1831, 0.1122, 0.4355], ["H", "2i", 0.2247, 0.2514, 0.5643], ["H", "2i", 0.2511, 0.5027, 0.4098], ["H", "2i", 0.3184, 0.261, 0.7489], ["H", "2i", 0.3427, 0.5018, 0.5956], ["H", "2i", 0.4224, 0.0279, 0.8998], ["H", "2i", 0.4369, 0.7904, 0.8654], ["O", "2i", 0.2064, 0.223, 0.0165], ["O", "2i", 0.2537, 0.5377, 0.1362], ["N", "2i", 0.267, 0.4772, 0.8468], ["N", "2i", 0.4441, 0.396, 0.2368], ["N", "2i", 0.4764, 0.3421, 0.9415]], "relaxed_in": "r²SCAN+rVV10", "starting_structure": "a measured one from the Crystallography Open Database"}, "ground_state": {"method": "r²SCAN+rVV10", "program": "our DFT code", "energy_above_hull_meV_per_atom": 212, "magnetic_order": "none"}, "notes_on_the_results": {"notes": ["What a shell has below the lowest energy that is counted, as in the 2s bands of N, O and F, is left out, so its count can be short. That limit may run through a band here, so the marks and centres of H 1s and N 2p may depend on it.", "The remaining notes are on the crystal's structure and ground state.", "Its volume ends 7% smaller than in the measured structure from which it began. The calculation leaves out thermal and zero-point expansion."]}, "run_times": {"this_property": ["Our DFT code, r²SCAN+rVV10 single point with density of states (78 atoms, 36 k-points, 336-point k-mesh for the density of states): 5.5 min on 16 vCPUs (Intel Xeon)."]}}